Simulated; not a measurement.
{"formula": "CaAg2", "space_group": "Fd-3m", "property": "plasma frequency and Fermi velocity", "method": {"name": "r²SCAN", "program": "The DFT code and BoltzTraP2 26.3.1", "known_error": "In our tests on 28 metals, its plasma frequencies missed the measured ones by 13% in the median and were mostly too high, most of all in the magnets Fe and FeSn, at 1.7 and 2.6 times the measured."}, "notes": ["BoltzTraP2 interpolated the bands from 2456 irreducible k-points. The sums over the Fermi surface are at 300 K, without spin–orbit coupling. The plasma frequency is Drude's, unscreened. All electrons are taken to have one mean free path λ, which isn't calculated. Correlations that make electrons heavier are left out."], "caution": "The crystal's structure or ground state is in some doubt; see the notes after the results.", "structure": {"origin_choice": 2, "cell": {"a": 8.096}, "sites": [["Ca", "8a", 0.125, 0.125, 0.125], ["Ag", "16d", 0.5, 0.5, 0.5]], "relaxed_in": "r²SCAN", "starting_structure": "a calculated one from the Open Quantum Materials Database"}, "values": {"plasma_frequency_eV": 5.24, "rms_fermi_velocity_1e5_m_per_s": 6.59, "resistivity_times_mean_free_path_1e-16_ohm_m2": 12.9}, "ground_state": {"method": "r²SCAN", "program": "dft", "energy_above_hull_meV_per_atom": 34, "magnetic_order": "none"}, "notes_on_the_results": {"notes": ["On their own k-mesh, these sums have 0.54 states per eV and atom at the Fermi level.", "The remaining notes are on the crystal's structure and ground state.", "The crystal lies 34 meV per atom above another structure of this formula, one from the Materials Project in space group Imma."]}, "run_times": {"this_property": ["r²SCAN single point with band energies, 3 runs (6 atoms, 7×7×7 k-mesh): from 10 s (bands at 29 k-points) to 18 s (bands at 72 k-points) on 4 vCPUs (Intel Xeon), summing to 41 s.", "r²SCAN single point with band energies, 9 runs (6 atoms, 7×7×7 k-mesh): from 10 s to 23 s (both of those: bands at 320 k-points) on 16 vCPUs (Intel Xeon), summing to 2.5 min.", "BoltzTraP2, band interpolation and Boltzmann transport, 6 runs (6 atoms, 6 bands): from 8 s (29 irreducible k-points) to 76 s (2,456 irreducible k-points) on 4 vCPUs (AMD EPYC), summing to 2.1 min.", "Together these used 52 vCPU-minutes."]}}